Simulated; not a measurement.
{"material": "ZrNCl on BiClTe", "family": "stacked monolayers of unlike semiconductors", "design": {"first": "BiClTe", "second": "ZrNCl"}, "what": "The band offsets of one monolayer on another. The barrier for an electron is the second sheet's conduction edge less the first's, and for a hole the first's valence edge less the second's. Where a sheet's two faces are of different elements, the one named last faces the other sheet. A polar sheet's free structure may be given either way up. No sheet's stability was tested. Structures are Cartesian, in Å.", "method": "The programs are VASP 6.6.1 (our patched build r9) and our DFT code, both without spin polarisation. Each free sheet is relaxed in r²SCAN+rVV10 in VASP, within its structure type, after a rough relaxation in PBEsol. Its band edges against the vacuum are from HSE06 in VASP, plus a shift by spin–orbit coupling. Its r²SCAN edges, which are given for comparison, are also VASP's, without the coupling. For BiClTe, the spin–orbit shift is the difference between HSE06's bands with and without the coupling, in our DFT code. That sheet's bands are then interpolated onto a finer k-mesh, with the help of r²SCAN's bands with the coupling, also from our DFT code. The rise in the vacuum level across BiClTe is from HSE06 in VASP, plus what the coupling adds to it in our DFT code's HSE06. For ZrNCl, the spin–orbit shift is from r²SCAN in VASP. A slightly strained common cell gives the spacing, the binding and the dipole that joining makes, which is added to the offsets. The stack is relaxed in r²SCAN+rVV10 in VASP, with no dipole correction. Its binding and dipole are from single points in r²SCAN+rVV10 in our DFT code, with a dipole correction and without spin–orbit coupling. The common cell stands for a twisted or incommensurate stack, on which the spacing and binding depend. The sheets' mixing of states and screening of each other are left out, as are excitons, and an alloy is one ordered cell. The check against measurements used only VASP, with spin–orbit shifts from r²SCAN, so the steps in our DFT code are untested against measurement.", "check_against_measurements": {"summary": "No barrier for electrons was scored against a measurement in this family. Five between dichalcogenides of Mo, W or Pt were missed by 0.07 eV on average (Baranowski 2017, Li 2021, Catanzaro 2023, Zhao 2024, Zhang 2025). The one that was found for another sheet, from MoS₂ into BN, is converted from two measurements for holes that disagree (Xing 2020, Huberich 2026), and the calculation is 1.3 eV under their mean. The barrier for holes failed its check, mostly through doubtful measurements that it missed by up to 2.8 eV, as from WSe₂ into SnS₂ (Zribi 2019). It was 0.4 to 0.5 eV too small into BN from three dichalcogenides (Ulstrup 2019, Sushko 2020, Magorrian 2022), and 0.4 too large from MoSe₂ into PbI₂ (Xiao 2020). From WS₂ into GaS it is 0.97 eV, against 0.58 for stoichiometric GaS and 0.92 for a sulphur-poor film (Lu 2021). The least change below is a guess from those misses. No binding energy was checked.", "properties": {"barrier for electrons": {"bar": "unchecked", "least_change_taken_as_resolved": "0.6 eV"}}, "failed": {"barrier for holes": "an error in a change of 1.12 eV, against a bar of 0.35 and 1.07 for predicting no change, mostly through three doubtful measurements among nine"}}, "caution": "Some of these results are doubtful; see the notes after them.", "first": {"name": "BiClTe", "formula": "BiTeCl", "structure_type": "octahedra, like CdI₂", "edges_against_the_facing_vacuum_eV": {"r2SCAN": {"valence": -6.131, "conduction": -3.958}, "HSE06": {"valence": -6.347, "conduction": -3.876}, "HSE06_with_spin_orbit_shift": {"valence": -5.883, "conduction": -4.546}}, "edges_in_this_cell's_zone": ["Γ", "Γ"], "gap_eV": 1.337, "least_direct_gap_eV": 1.337, "vacuum_rise_from_far_to_facing_side_eV": -1.3, "before_relaxing": {"symbols": ["Cl", "Bi", "Te"], "cell": [[3.7752, 0.0, 0.0], [-1.8876, 3.269419, 0.0], [0.0, 0.0, 17.550974]], "positions": [[0.0, 2.179613, 7.0], [0.0, 0.0, 8.489593], [1.8876, 1.089806, 10.550974]]}, "relaxed": {"symbols": ["Cl", "Bi", "Te"], "cell": [[4.247868, 0.0, 0.0], [-2.123934, 3.678762, 0.0], [0.0, 0.0, 17.38931]], "positions": [[-0.0, 2.452508, 7.0], [-0.0, 0.0, 8.623537], [2.123934, 1.226254, 10.38931]]}}, "second": {"name": "ZrNCl", "formula": "ZrNCl", "structure_type": "like β-ZrNCl", "edges_against_the_facing_vacuum_eV": {"r2SCAN": {"valence": -6.923, "conduction": -4.716}, "HSE06": {"valence": -7.365, "conduction": -4.481}, "HSE06_with_spin_orbit_shift": {"valence": -7.365, "conduction": -4.483}}, "edges_in_this_cell's_zone": ["Γ", "K"], "gap_eV": 2.881, "least_direct_gap_eV": 3.187, "vacuum_rise_from_far_to_facing_side_eV": -0.0, "before_relaxing": {"symbols": ["Cl", "Zr", "N", "N", "Zr", "Cl"], "cell": [[3.62, 0.0, 0.0], [-1.81, 3.135012, 0.0], [0.0, 0.0, 20.143708]], "positions": [[1.81, 1.045004, 7.0], [0.0, 0.0, 8.771854], [-0.0, 2.090008, 9.221854], [0.0, 0.0, 10.921854], [-0.0, 2.090008, 11.371854], [1.81, 1.045004, 13.143708]]}, "relaxed": {"symbols": ["Cl", "Zr", "N", "N", "Zr", "Cl"], "cell": [[3.605669, 0.0, 0.0], [-1.802835, 3.122601, 0.0], [0.0, 0.0, 20.232315]], "positions": [[1.802835, 1.040867, 7.0], [0.0, -0.0, 8.803427], [0.0, 2.081734, 9.259078], [0.0, -0.0, 10.973237], [0.0, 2.081734, 11.428889], [1.802835, 1.040867, 13.232315]]}}, "alignment": "type II, with electrons in ZrNCl and holes in BiClTe, 1.33 eV apart", "barriers_from_first_into_second_eV": {"electron": -0.002, "hole": 1.547}, "stack": {"principal_strains": [[-0.0099, -0.0099], [0.0102, 0.0102]], "spacing_A": 3.567, "rigid_binding_meV_per_A2": 10.99, "rise_of_second_sheet_by_the_dipole_eV": -0.065, "before_relaxing": {"symbols": ["Cl", "Bi", "Te", "Cl", "Bi", "Te", "Cl", "Bi", "Te", "Cl", "Zr", "N", "N", "Zr", "Cl", "Cl", "Zr", "N", "N", "Zr", "Cl", "Cl", "Zr", "N", "N", "Zr", "Cl", "Cl", "Zr", "N", "N", "Zr", "Cl"], "cell": [[7.284798, 0.0, 0.0], [-3.642399, 6.308819, 0.0], [0.0, 0.0, 27.050625]], "positions": [[2.428266, 4.20588, 7.0], [0.0, 4.20588, 8.623537], [1.214133, 2.10294, 10.38931], [2.428266, 0.0, 7.0], [0.0, 0.0, 8.623537], [-2.428266, 4.20588, 10.38931], [-1.214133, 2.10294, 7.0], [3.642399, 2.10294, 8.623537], [4.856532, 0.0, 10.38931], [5.773598, 1.221469, 20.050625], [-1.511199, 3.32441, 18.247198], [0.31, 2.272939, 17.791547], [-1.511199, 3.32441, 16.077388], [0.31, 2.272939, 15.621736], [5.773598, 1.221469, 13.81831], [2.131199, 1.221469, 20.050625], [2.1312, 3.32441, 18.247198], [3.952399, 2.272939, 17.791547], [2.1312, 3.32441, 16.077388], [3.952399, 2.272939, 15.621736], [2.131199, 1.221469, 13.81831], [3.952399, 4.375879, 20.050625], [0.31, 0.17, 18.247198], [-1.511199, 5.427349, 17.791547], [0.31, 0.17, 16.077388], [-1.511199, 5.427349, 15.621736], [3.952399, 4.375879, 13.81831], [0.31, 4.375879, 20.050625], [3.952399, 0.17, 18.247198], [2.1312, 5.427349, 17.791547], [3.952399, 0.17, 16.077388], [2.1312, 5.427349, 15.621736], [0.31, 4.375879, 13.81831]]}, "relaxed": {"symbols": ["Cl", "Bi", "Te", "Cl", "Bi", "Te", "Cl", "Bi", "Te", "Cl", "Zr", "N", "N", "Zr", "Cl", "Cl", "Zr", "N", "N", "Zr", "Cl", "Cl", "Zr", "N", "N", "Zr", "Cl", "Cl", "Zr", "N", "N", "Zr", "Cl"], "cell": [[7.284798, 0.0, 0.0], [-3.642399, 6.308819, 0.0], [0.0, 0.0, 27.175359]], "positions": [[2.433323, 4.20732, 7.0], [0.000762, 4.205935, 8.642727], [1.209257, 2.108253, 10.432354], [2.425044, 0.002998, 7.00005], [-0.000163, 0.000598, 8.644176], [-2.41916, 4.204633, 10.42627], [-1.214626, 2.098704, 7.000062], [3.6429, 2.102296, 8.643527], [4.853748, -0.004039, 10.435671], [5.773931, 1.222607, 20.175354], [-1.511974, 3.322666, 18.387524], [0.309181, 2.272176, 17.94109], [-1.511431, 3.324572, 16.23357], [0.308455, 2.27362, 15.789343], [5.779874, 1.228577, 13.995416], [2.131587, 1.222715, 20.175351], [2.129795, 3.32259, 18.387582], [3.951892, 2.272124, 17.940867], [2.129187, 3.323743, 16.233931], [3.951479, 2.273009, 15.791308], [2.138728, 1.21623, 14.000689], [3.952916, 4.37704, 20.175359], [0.308943, 0.168444, 18.387545], [-1.511466, 5.426815, 17.940924], [0.309418, 0.170623, 16.233864], [-1.511676, 5.428042, 15.790547], [3.944733, 4.378877, 14.009588], [0.310427, 4.377119, 20.175291], [3.951616, 0.168045, 18.387571], [2.131118, 5.426361, 17.940952], [3.952937, 0.169147, 16.233434], [2.130477, 5.427355, 15.790256], [0.309957, 4.375447, 13.988233]]}}, "notes_on_the_results": {"warnings": ["One barrier is too near zero for this method to settle the type of alignment.", "ZrNCl isn't polar when free, but distorts in the stack. By our DFT code's single point on that sheet alone, the vacuum level then falls by 0.04 eV across it (3% of the smaller gap), from the first sheet's side to the second's. The dipole and the barriers leave that step out. It may be an artefact of relaxing a polar stack with no dipole correction."]}, "run_times": ["HSE06 bands of a free sheet in our DFT code, on 12×12 k-points (3 atoms): 20 s on 16 vCPUs (Intel Xeon).", "HSE06 bands of a free sheet with spin–orbit coupling in our DFT code, on 12×12 k-points (3 atoms): 348 s on 16 vCPUs (Intel Xeon).", "r²SCAN bands of a free sheet with spin–orbit coupling in our DFT code, on 24×24 k-points (3 atoms): 67 s on 16 vCPUs (AMD EPYC).", "single point in r²SCAN+rVV10, in our DFT code, 3 runs (9 to 33 atoms): 21 to 29 s each on 8 vCPUs (AMD EPYC, Intel Xeon)."]}